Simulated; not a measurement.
{"formula": "Ca2Rh3PtSn4", "space_group": "P-4m2", "property": "Mössbauer parameters", "of": {"nucleus": "119Sn"}, "method": {"name": "r²SCAN", "program": "dft", "known_error": "In our tests its isomer shifts missed 27 measured ones by 0.12 mm/s on average, and its splittings were typically a quarter off, and too large for tin(II)."}, "notes": ["The parameters are for atoms at rest. Velocities are for the γ ray of 23.87 keV. The splitting has the sign of eQVzz, for the excited level's tabulated quadrupole moment Q of −132 mb (Stone, IAEA, INDC(NDS)-0833, 2021). A site's number counts its element's sites in the structure's order.", "The isomer shift is against CaSnO₃ or SnO₂, from the density at the nucleus by a straight line that is fitted to the measured shifts of 27 sites. How well it ranks similar crystals hasn't been tested.", "Spin–orbit coupling is left out, which can move the gradients at and beside Pt and Sn. In our tests it moved some heavy elements' by next to nothing, and Bi's in Bi₂Se₃ by over half."], "values": {"sites": {"Sn1": {"isomer_shift_mm_per_s": 1.63, "quadrupole_splitting_mm_per_s": 0.86, "Vzz_1e21_V_per_m2": -10.4, "asymmetry": 0, "Vzz_axis": "along c"}, "Sn2": {"isomer_shift_mm_per_s": 1.64, "quadrupole_splitting_mm_per_s": 0.87, "Vzz_1e21_V_per_m2": -10.5, "asymmetry": 0, "Vzz_axis": "along c"}, "Sn3": {"isomer_shift_mm_per_s": 1.69, "quadrupole_splitting_mm_per_s": 0.79, "Vzz_1e21_V_per_m2": -9.44, "asymmetry": 0.31, "Vzz_axis": "along c (towards a neighbouring Rh)"}}, "mean_isomer_shift_mm_per_s": 1.67}, "structure": {"cell": {"a": 4.382, "c": 11.136}, "sites": [["Ca", "2g", 0, 0.5, 0.2497], ["Rh", "1a", 0, 0, 0], ["Rh", "2g", 0, 0.5, 0.6339], ["Pt", "1b", 0.5, 0.5, 0], ["Sn", "1c", 0.5, 0.5, 0.5], ["Sn", "1d", 0, 0, 0.5], ["Sn", "2g", 0, 0.5, 0.8663]], "relaxed_in": "r²SCAN", "starting_structure": "a calculated one from the Alexandria database"}, "ground_state": {"method": "r²SCAN", "program": "dft", "energy_above_hull_meV_per_atom": 56, "magnetic_order": "none"}, "notes_on_the_results": {"notes": ["By Löwdin's projections, Sn1's valence shell holds 1.33 s and 2.73 p electrons, of which the p orbital along the axis of Vzz holds 1.05 electrons, and the two across it 0.84 each on average; Sn2's valence shell holds 1.33 s and 2.73 p electrons, of which the p orbital along the axis of Vzz holds 1.05 electrons, and the two across it 0.84 each on average; Sn3's valence shell holds 1.41 s and 2.88 p electrons, of which the p orbital along the axis of Vzz holds 0.99 electrons, and the two across it 0.95 each on average. These counts move charge from anions to cations, so they compare only between sites with like neighbours, and to about 0.03 electron. In our tests such counts followed large changes of a gradient, but not always those of about 10%. In a few test crystals an s electron was worth about +3.6 mm/s of shift, and a p electron −0.4."]}, "run_times": {"this_property": ["r²SCAN single point with electric field gradients (10 atoms, 1,960 k-points): 33 s on 16 vCPUs (AMD EPYC).", "r²SCAN single point with electric field gradients (10 atoms, 864 k-points): 55 s on 4 vCPUs (Intel Xeon).", "r²SCAN single point (10 atoms, 384 k-points): 41 s on 4 vCPUs (AMD EPYC).", "Together these used 15 vCPU-minutes."]}}